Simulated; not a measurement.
{"material": "amorphous As₂₈Ge₈Se₅₉S₅", "nominal_atomic_percent": {"As": 28.0, "Ge": 8.0, "S": 5.0, "Se": 59.0}, "how_its_cells_were_made": "A learned potential (a NEP) cooled 6 melts of about 100 atoms (starting temperature 1200 K) at 0.7 K/ps, under 0.3 GPa, and another, PET-MAD, annealed them. VASP, in r²SCAN+rVV10 without spin, then relaxed each glass's atoms and volume at 0 K. The melts were cooled under a load, which was chosen to bring six trial glasses near their measured densities. So fast a quench leaves more disorder than a real glass has, and the composition may really crystallise or unmix.", "cell": "Number 3 of 6. One cell's values scatter about the glass's.", "atoms_in_the_cell": {"As": 28, "Ge": 8, "S": 5, "Se": 59}, "structure": {"method": "A learned potential's quench, last relaxed in r²SCAN+rVV10 by our DFT code.", "cubic_cell_side_angstrom": 14.366, "positions_angstrom": {"As": [[0.94, 12.9, 3.43], [13.66, 9.7, 12.45], [9.27, 5.65, 1.32], [7.49, 11.83, 6.88], [4.88, 2.62, 7.33], [4.96, 4.17, 14.23], [9.09, 8.48, 13.91], [7.77, 13.3, 0.37], [6.62, 8.68, 5.4], [0.45, 13.54, 8.17], [12.51, 6.66, 8.39], [8.07, 2.68, 0.83], [3.72, 9.31, 10.98], [5.66, 2.46, 3.73], [2.33, 4.16, 11.54], [0.08, 13.01, 11.77], [13.12, 4.79, 4.01], [12.28, 2.49, 1.25], [13.2, 11.15, 1.41], [12.45, 9.16, 5.57], [13.29, 8.8, 2.17], [7.91, 6.23, 11.0], [6.68, 11.7, 10.67], [3.52, 12.42, 1.3], [3.98, 6.84, 1.49], [13.59, 1.63, 13.71], [13.27, 10.59, 8.55], [10.95, 1.43, 11.61]], "Ge": [[6.69, 5.47, 7.69], [6.44, 11.84, 3.65], [12.59, 1.77, 4.59], [1.07, 7.46, 9.32], [4.44, 5.32, 4.58], [2.42, 1.8, 9.4], [11.35, 1.32, 8.01], [9.64, 3.91, 8.16]], "S": [[2.51, 4.04, 9.27], [9.75, 3.9, 14.29], [14.29, 3.12, 5.09], [4.7, 5.96, 6.72], [0.76, 1.4, 7.96]], "Se": [[1.82, 13.0, 10.09], [5.15, 13.58, 2.72], [11.44, 11.72, 2.95], [5.09, 10.48, 9.33], [8.85, 13.08, 12.78], [11.04, 3.53, 4.15], [0.14, 9.01, 4.2], [2.72, 8.56, 0.35], [12.0, 0.04, 6.09], [4.33, 1.86, 0.44], [0.45, 7.91, 0.45], [3.39, 7.21, 9.79], [6.38, 10.56, 12.8], [5.87, 0.58, 13.48], [11.72, 0.06, 13.42], [9.27, 12.6, 8.35], [1.11, 9.84, 9.11], [6.35, 3.57, 9.03], [6.42, 4.84, 3.42], [3.43, 3.18, 4.33], [1.8, 14.13, 1.54], [2.26, 14.14, 5.02], [9.3, 8.14, 11.51], [8.93, 0.59, 1.71], [7.31, 8.32, 3.13], [4.73, 4.4, 11.89], [6.45, 1.61, 5.84], [3.07, 7.05, 3.72], [0.21, 6.83, 7.19], [2.36, 11.01, 2.84], [10.81, 9.64, 3.84], [7.51, 2.17, 12.93], [13.7, 4.36, 1.66], [4.4, 0.68, 8.67], [7.16, 7.37, 9.01], [11.99, 3.59, 7.85], [2.13, 12.54, 6.7], [8.21, 12.89, 4.82], [13.07, 0.6, 2.6], [8.56, 4.99, 6.31], [10.91, 7.14, 0.43], [5.54, 8.43, 12.29], [11.83, 10.45, 13.89], [12.63, 3.12, 12.08], [12.12, 0.12, 9.88], [2.84, 4.85, 0.74], [1.04, 11.24, 13.14], [8.85, 10.86, 9.92], [11.68, 8.9, 9.06], [7.49, 6.73, 0.08], [13.9, 6.46, 10.71], [9.02, 1.61, 8.35], [2.11, 1.71, 11.72], [7.32, 10.4, 1.95], [9.89, 5.02, 10.24], [12.7, 11.46, 10.87], [5.1, 10.49, 5.08], [11.44, 7.07, 5.83], [8.44, 9.65, 6.6]]}}, "density": {"method": "The volume that VASP's r²SCAN+rVV10 gave after the learned potential's quench.", "known_error": "It was about 4% under the measured density in 32 chalcogenide glasses and films.", "g_per_cm3": 4.2}, "thermal_conductivity": {"method": "Calculated by the harmonic theory of Allen and Feldman, in r²SCAN+rVV10 without spin, by our plane-wave PAW DFT code. That relaxed the cell's atoms again at its volume, to 0.003 eV/Å, and found its force constants by perturbation theory, at 300 eV and Γ. They were interpolated to 4×4×4 wavevectors, with the long-ranged forces of the Born charges. A mode's diffusivity sums its couplings to the others by the heat flux, and we gave that sum's delta function a Gaussian's standard deviation of 0.4 meV, which is four spacings of the lower half of the modes. The modes have Bose–Einstein statistics, and the structure is frozen at every temperature. Anharmonicity, the long free paths of sound waves, any electrons' heat and a film's interfaces are left out.", "known_error": "It usually reads low, and it failed its check on changes. For about 35 chalcogenide glasses and films at room temperature, it gave a median of about 0.75 of the measured value, and 0.6 to 1.15 for eight in ten. Most bulk selenides read about 0.7, as did Ge₂Sb₂Te₅, the best-measured film, while one laboratory's films and two Te-rich glasses mostly read high. It followed the changes among bulk Ge–Ga–Se glasses, but among like tellurides it did worse than assuming none. Other temperatures are unchecked, and many such glasses soften or crystallise below 600 K.", "cautions": ["Some of these results are doubtful; see the notes after them."], "at_300_k_w_per_m_k": 0.133, "along_x_y_and_z_at_300_k_w_per_m_k": [0.113, 0.121, 0.164], "by_temperature_w_per_m_k": {"100 K": 0.121, "150 K": 0.128, "200 K": 0.131, "250 K": 0.132, "300 K": 0.133, "400 K": 0.134, "500 K": 0.134, "600 K": 0.134}, "notes_on_the_results": {"cautions": ["In this cell, some interpolated modes away from Γ are imaginary, and are left out."]}}, "dielectric_response": {"method": "Perturbation theory in r²SCAN+rVV10 by our DFT code, on one shifted k-point, with the ions' part from the harmonic modes at Γ. One soft mode can dominate that part in a cell.", "known_error": "These weren't checked against measurements, and defect levels in a quenched cell's gap can inflate them. In 99 chalcogenide cells the electronic constant was a median 6% above that of a method in VASP, and the static one 9%.", "electronic_dielectric_constant": 7.46, "static_dielectric_constant": 14.7, "mean_born_charges_e": {"As": 1.7, "Ge": 2.49, "S": -1.41, "Se": -1.02}}, "run_times": ["r²SCAN+rVV10 relaxation, perturbation theory with a field and Allen–Feldman sums in our DFT code (100 atoms): 1,149 s on 16 vCPUs (AMD EPYC)."]}